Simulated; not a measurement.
{"formula": "LaPoF", "space_group": "P6_3/mmc", "property": "band gap", "method": {"name": "HSE06, without phonons or spin–orbit coupling, but for the values that name the coupling", "program": "dft", "known_error": "We have no test against measurement on compounds of Po or At, and in our tests on 56 of Tl, Pb or Bi, HSE06 without spin–orbit coupling missed the measured gap by 0.5 eV on average, and was usually too wide."}, "notes": ["The change that spin–orbit coupling makes to the gap is from HSE06 made self-consistent with it.", "The gap with the coupling is the one to compare with measurement.", "In our tests on 16 gaps under 4 eV, HSE06 with the coupling was 0.2 eV narrower than measured on average, and it can be 1 eV narrower in an ionic crystal.", "The remaining notes are on the crystal's structure and ground state.", "Nearly all the compounds of Po from which the hull is built are copies of like elements' compounds, so a missing competing phase is likelier than usual.", "The ground state's two gaps alone don't show whether spin–orbit coupling has inverted the bands."], "caution": "Some of these results are doubtful; see the notes after them.", "values": {"band_gap_eV": 1.29, "gap_type": "direct", "valence_top_at": "Γ", "conduction_bottom_at": "Γ", "least_direct_gap_eV": 1.29, "band_gap_with_spin_orbit_eV": 0.52, "least_direct_gap_with_spin_orbit_eV": 0.52}, "structure": {"cell": {"a": 4.346, "c": 9.351}, "sites": [["La", "2c", "1/3", "2/3", 0.25], ["Po", "2a", 0, 0, 0], ["F", "2d", "1/3", "2/3", 0.75]], "relaxed_in": "r²SCAN", "starting_structure": "a calculated one, made by putting other elements into a structure from the Materials Project or the Crystallography Open Database, with its cell estimated from like compounds, by learned potentials and a fit to DFT's volumes"}, "ground_state": {"method": "r²SCAN", "program": "dft", "energy_above_hull_meV_per_atom": 12, "band_gap_eV": 0.98, "band_gap_with_spin_orbit_eV": 0.3, "magnetic_order": "none"}, "notes_on_the_results": {"notes": ["In so narrow a gap the coupling may have inverted the bands, which this calculation doesn't check."]}, "run_times": {"this_property": ["HSE06 single point with band energies (6 atoms, 108 k-points, bands at 1 k-point): 29 s on 16 vCPUs (Intel Xeon).", "HSE06+SOC single point (6 atoms, 108 k-points): 4.1 min on 16 vCPUs (Intel Xeon).", "HSE06+SOC single point with band energies (6 atoms, 108 k-points, bands at 3 k-points): 11 min on 16 vCPUs (Intel Xeon).", "Together these used 4.2 vCPU-hours."]}}